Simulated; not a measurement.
{"property": "binding energies and charge levels of a defect pair", "host": "bulk hexagonal BN", "formula": "BN", "space_group": "P6_3/mmc", "defect": "a vacancy of B next to a vacancy of N", "symbol": "v_B–v_N", "method": "The defects' values and the gaps are calculated by DFT, and not measured. The main ones are the hybrid HSE06's, with PBE0's and r²SCAN's beside them where those were obtained. The program is the DFT code (and for some runs version 0.2.0), a plane-wave PAW code, at 420 eV, with one mean-value k-point in each supercell. In every functional the cell is held at the measured lattice, and the host's sites and the distances between them are r²SCAN's. At each charge r²SCAN relaxed many starts in the small cell (sites, bonds made or broken, spins and random moves), and the best of those in the main cell. HSE06 then relaxed the best few at the charges that might be stable, with further starts where a carrier might settle on one atom. PBE0, whose gap is wider, relaxed HSE06's lowest states again. Charged cells have Kumagai and Oba's correction (Phys. Rev. B 89, 195205), by our own code, with the static permittivity. Band edges are the perfect crystal's in the same functional, a hybrid's from a coarse mesh plus r²SCAN's change to a fine one, and they aren't shifted to the measured gap. As a check of the size, r²SCAN's lowest structures were relaxed again in the large cell. There is no spin–orbit coupling, dispersion term or vibrational energy. Each run's spin is collinear and fixed. Open shells with no net spin were tried only on dangling bonds in a covalent crystal, or where some moments had turned over by themselves. Holes on separate anions were mostly tried only with parallel spins, so their net spin is undecided.", "known_error": "Against 60 measured levels of pairs, most of them in Si and none a deep one in an oxide, this method's HSE06 missed by 0.09 eV on average and by at most 0.42, so close levels or spins may be in the wrong order, and 14 of the 60 came out metastable or at or beyond a band's edge. Against 18 measured binding energies HSE06 missed by 0.21 eV on average and by at most 0.74, nearly always binding too strongly. Other functionals' values weren't checked against measurements. Levels in wide-gap oxides and nitrides are probably less sure, since they move with the share of exact exchange. The large cell moved about 95% of r²SCAN's levels and bindings by 0.09 eV or less, though it tends to move a layered host's further. Searching 61 defects again, with three times the random moves, found a lower state in HSE06 for 5 of them, by 0.2 to 0.5 eV, and at 7 of 183 stable charges.", "definitions": "The two parts are nearest neighbours of their kinds of site, and an interstitial lies beside its partner or on an atom beside it. A binding energy is the separate parts' energy less the pair's, so it's positive where they attract. At a fixed charge the parts share it in the cheapest way that their counted states allow, which may leave a hole (h⁺) or an electron (e⁻) to the crystal. At a given Fermi level each has its own stable charge, and electrons come and go at that level. A neutral defect is the lowest of its neutral state and its charged ones with their carriers given to the crystal, at the band's edge or self-trapped. Each charge has the lowest sites, shape and spin that were found for it, so a level may join states on unlike sites. Levels are thermodynamic. Stable charges, structures and unlabelled values are HSE06's. A level at or just beyond an edge is of a localised state, and may lie inside the real gap, above all where HSE06's is too narrow. Another functional's values are for the same charges, from its own valence band, and may lie outside its own gap. They're left out where no such state was obtained in it, or its lowest isn't counted. A state isn't counted if a carrier has over 30% of its weight spread on the far half of the atoms, so shallow, hydrogen-like levels are missing, and such a donor or acceptor shows as charged across the gap. Nor is one in which the host breaks down at an extreme charge, by joining its anions with more holes than the parts bring or by further atoms leaving their sites, though most that have a milder charge's shape do count, as do most pairs with v_O at +2. Such states weren't searched in full. A state's energy is its cell's less the perfect cell's, with its electrons exchanged at the valence band's top and no reservoir for its atoms. Its nearest atoms are in Å from its middle. An atom's moment is the spin in its share of the cell, which can be a neighbour's dangling bond's. A small v is a vacancy.", "notes_with_values_in_HSE06_unless_they_name_another_method": ["Some of these results are doubtful; see the notes after them."], "band_gap_eV": {"HSE06": 5.55, "PBE0": 6.3, "r2SCAN": 4.79}, "binding_energies": {"at_fixed_charge": [{"reaction": "v_B(0) + v_N(+1) + h⁺ → v_B–v_N(+2)", "binding_eV": {"HSE06": 3.79}}, {"reaction": "v_B(0) + v_N(+1) → v_B–v_N(+1)", "binding_eV": {"HSE06": 3.58, "PBE0": 3.57, "r2SCAN": 3.38, "r2SCAN_in_the_large_cell": 3.36}}, {"reaction": "v_B(-1) + v_N(+1) → v_B–v_N(0)", "binding_eV": {"HSE06": 4.68, "PBE0": 4.69, "r2SCAN": 4.36, "r2SCAN_in_the_large_cell": 4.4}}, {"reaction": "v_B(-1) + v_N(0) → v_B–v_N(-1)", "binding_eV": {"HSE06": 5.98, "PBE0": 5.99, "r2SCAN": 5.68, "r2SCAN_in_the_large_cell": 5.67}}, {"reaction": "v_B(-2) + v_N(0) → v_B–v_N(-2)", "binding_eV": {"HSE06": 5.76, "PBE0": 5.77, "r2SCAN": 5.38, "r2SCAN_in_the_large_cell": 5.37}}], "by_fermi_level_in_HSE06": [{"fermi_level": "the valence band's top", "reaction": "v_B(0) + v_N(+1) → v_B–v_N(+2) + e⁻", "binding_eV": {"HSE06": 3.79}}, {"fermi_level": "mid-gap", "reaction": "v_B(-1) + v_N(+1) + e⁻ → v_B–v_N(-1)", "binding_eV": {"HSE06": 5.41}}, {"fermi_level": "the conduction band's bottom", "reaction": "v_B(-3) + v_N(-1) → v_B–v_N(-2) + 2 e⁻", "binding_eV": {"HSE06": 3.61}}], "between_neutral_defects_in_HSE06": {"binding_eV": {"HSE06": 6.43}, "with_their_carriers_in_the_crystal": []}}, "stable_charges_in_HSE06": [2, 1, 0, -1, -2], "charge_transition_levels": [{"transition": "(+2/+1)", "above_valence_band_eV": {"HSE06": 0.2, "PBE0": 0.59, "r2SCAN": -0.45, "r2SCAN_in_the_large_cell": -0.5}, "below_conduction_band_in_HSE06_eV": 5.35}, {"transition": "(+1/0)", "above_valence_band_eV": {"HSE06": 0.5, "PBE0": 0.86, "r2SCAN": 0.07, "r2SCAN_in_the_large_cell": 0.06}, "below_conduction_band_in_HSE06_eV": 5.05}, {"transition": "(0/-1)", "above_valence_band_eV": {"HSE06": 2.05, "PBE0": 2.43, "r2SCAN": 1.42, "r2SCAN_in_the_large_cell": 1.43}, "below_conduction_band_in_HSE06_eV": 3.5}, {"transition": "(-1/-2)", "above_valence_band_eV": {"HSE06": 4.11, "PBE0": 4.48, "r2SCAN": 3.71, "r2SCAN_in_the_large_cell": 3.69}, "below_conduction_band_in_HSE06_eV": 1.44}], "parts_alone": {"v_B": {"stable_charges_in_HSE06": [0, -1, -2, -3], "charge_transition_levels": [{"transition": "(0/-1)", "above_valence_band_eV": {"HSE06": 1.6, "PBE0": 1.99, "r2SCAN": 1.06, "r2SCAN_in_the_large_cell": 1.1}, "below_conduction_band_in_HSE06_eV": 3.95}, {"transition": "(-1/-2)", "above_valence_band_eV": {"HSE06": 3.88, "PBE0": 4.26, "r2SCAN": 3.41, "r2SCAN_in_the_large_cell": 3.39}, "below_conduction_band_in_HSE06_eV": 1.67}, {"transition": "(-2/-3)", "above_valence_band_eV": {"HSE06": 4.68, "PBE0": 5.05, "r2SCAN": 4.32, "r2SCAN_in_the_large_cell": 4.21}, "below_conduction_band_in_HSE06_eV": 0.87}]}, "v_N": {"stable_charges_in_HSE06": [1, 0, -1], "charge_transition_levels": [{"transition": "(+1/0)", "above_valence_band_eV": {"HSE06": 3.35, "PBE0": 3.73, "r2SCAN": 2.74, "r2SCAN_in_the_large_cell": 2.7}, "below_conduction_band_in_HSE06_eV": 2.2}, {"transition": "(0/-1)", "above_valence_band_eV": {"HSE06": 4.28, "PBE0": 4.66, "r2SCAN": 3.75, "r2SCAN_in_the_large_cell": 3.78}, "below_conduction_band_in_HSE06_eV": 1.27}]}}, "states": [{"method": "HSE06", "charge": 2, "stable_for_fermi_levels_eV": [0.0, 0.2], "net_spin_μB": 2, "structure": "One B lies between the sites, with 3 N at 1.42 to 1.63 Å. One B lies between the sites, with 3 N at 1.42 to 1.63 Å. A 3-fold site of B is empty, 3.05 Å from the B and 1.08 Å from the B. A 3-fold site of B is empty, 3.06 Å from the B and 3.06 Å from the B. A 3-fold site of B is empty, 1.07 Å from the B and 3.05 Å from the B. A 3-fold site of N is empty, 2.12 Å from the B and 2.13 Å from the B. Those two atoms are 3.25 Å apart. Its largest moments, in μB, are 0.85 on N and 0.85 on N.", "energy_eV": {"HSE06": 551.373}, "of_which_Kumagai_Oba_correction_eV": 1.123, "nearest_atoms": ["B -1.63 0.63 0.65", "B 1.63 0.63 0.66", "N 2.55 -0.26 0.05", "N -2.55 -0.26 0.05", "N -1.28 1.91 0.12", "N 1.28 1.91 0.12", "N 1.28 0.40 2.23", "N -1.28 0.40 2.23", "N 1.43 -2.54 -0.08", "N -1.43 -2.54 -0.05"], "next_state_found": {"method": "HSE06", "higher_by_eV": {"HSE06": 0.09}, "net_spin_μB": 2, "structure": "One B lies between the sites, with 3 N at 1.43 to 1.61 Å. A 3-fold site of B is empty, 1.13 Å from the B. A 3-fold site of B is empty, 3.05 Å from the B. A 3-fold site of N is empty, 2.13 Å from the B. Its largest moments, in μB, are 0.85 on N and 0.84 on N."}}, {"method": "HSE06", "charge": 1, "stable_for_fermi_levels_eV": [0.2, 0.5], "net_spin_μB": 1, "structure": "One B lies between the sites, with 3 N at 1.41 to 1.64 Å. One B lies between the sites, with 3 N at 1.41 to 1.64 Å. A 3-fold site of B is empty, 3.03 Å from the B and 1.05 Å from the B. A 3-fold site of B is empty, 3.03 Å from the B and 3.03 Å from the B. A 3-fold site of B is empty, 1.05 Å from the B and 3.03 Å from the B. A 3-fold site of N is empty, 2.10 Å from the B and 2.10 Å from the B. Those two atoms are 3.23 Å apart. Its largest moments, in μB, are 0.45 on N and 0.44 on N.", "energy_eV": {"HSE06": 551.577}, "of_which_Kumagai_Oba_correction_eV": 0.221, "nearest_atoms": ["B -1.62 0.62 0.64", "B 1.62 0.62 0.64", "N -2.54 -0.27 0.05", "N 2.54 -0.27 0.05", "N 1.28 1.91 0.13", "N -1.28 1.91 0.13", "N -1.28 -2.47 -0.09", "N 1.28 -2.47 -0.08", "N -1.28 0.38 2.23", "N 1.28 0.38 2.23"], "next_state_found": {"method": "HSE06", "higher_by_eV": {"HSE06": 0.11}, "net_spin_μB": 1, "structure": "A 3-fold site of B is empty. A 3-fold site of N is empty. The two empty sites are 1.45 Å apart. Its largest moments, in μB, are 0.78 on N, -0.76 on N, 0.40 on B and 0.39 on B. With opposed moments it may be a broken-symmetry stand-in, in which case the true spin state and the gaps to other spins may differ."}}, {"method": "HSE06", "charge": 0, "stable_for_fermi_levels_eV": [0.5, 2.05], "net_spin_μB": 0, "structure": "A 3-fold site of N is empty. A 3-fold site of B is empty. The two empty sites are 1.45 Å apart. Of the host's other atoms, these have drawn together: B–B from 2.50 to 1.94 Å.", "energy_eV": {"HSE06": 552.079}, "of_which_Kumagai_Oba_correction_eV": 0, "nearest_atoms": ["N 1.76 0.08 0.00", "N 0.92 1.56 0.00", "B -1.81 0.06 0.00", "B -0.86 -1.63 0.00"], "next_state_found": {"method": "HSE06", "higher_by_eV": {"HSE06": 0.21}, "net_spin_μB": 0, "structure": "A 3-fold site of B is empty. A 3-fold site of N is empty. The two empty sites are 1.45 Å apart. Of the host's other atoms, these have drawn together: B–B from 2.50 to 1.96 Å."}}, {"method": "HSE06", "charge": -1, "stable_for_fermi_levels_eV": [2.05, 4.11], "net_spin_μB": 1, "structure": "A 3-fold site of N is empty. A 3-fold site of B is empty. The two empty sites are 1.45 Å apart. Its largest moments, in μB, are 0.45 on N and 0.44 on N.", "energy_eV": {"HSE06": 554.129}, "of_which_Kumagai_Oba_correction_eV": 0.469, "nearest_atoms": ["B -0.79 -1.63 0.00", "B -1.80 0.14 0.00", "N 1.92 -0.26 0.01", "N 0.71 1.85 -0.02"], "next_state_found": {"method": "HSE06", "higher_by_eV": {"HSE06": 0.07}, "net_spin_μB": 1, "structure": "A 3-fold site of B is empty. A 3-fold site of N is empty. The two empty sites are 1.45 Å apart. Its largest moments, in μB, are 0.44 on N and 0.44 on N."}}, {"method": "HSE06", "charge": -2, "stable_for_fermi_levels_eV": [4.11, 5.55], "net_spin_μB": 0, "structure": "One N lies between the sites, with 3 B at 1.42 to 1.61 Å. A 3-fold site of B is empty, 1.98 Å from the N. A 3-fold site of N is empty, 2.92 Å from the N. A 3-fold site of N is empty, 1.01 Å from the N.", "energy_eV": {"HSE06": 558.237}, "of_which_Kumagai_Oba_correction_eV": 1.615, "nearest_atoms": ["N -0.33 1.11 -0.73", "B 1.08 -2.58 0.20", "B 2.09 -0.79 0.13", "N -1.56 -1.25 0.41", "B 0.87 1.57 -0.14", "B -1.55 1.64 -0.17", "B -0.31 0.85 -2.32"], "next_state_found": {"method": "HSE06", "higher_by_eV": {"HSE06": 0.1}, "net_spin_μB": 0, "structure": "A 3-fold site of N is empty. A 3-fold site of B is empty. The two empty sites are 1.45 Å apart. Of the host's other atoms, these have drawn together: N–B from 3.33 to 1.65 Å and B–N from 3.33 to 1.64 Å."}}, {"method": "HSE06", "charge": -3, "stable_for_fermi_levels_eV": null, "net_spin_μB": 1, "structure": "One N lies between the sites, with 3 B at 1.43 to 1.59 Å. A 3-fold site of B is empty, 1.99 Å from the N. A 3-fold site of N is empty, 2.94 Å from the N. A 3-fold site of N is empty, 1.03 Å from the N. Of the host's other atoms, these have drawn together: B–B from 2.50 to 1.85 Å. Its largest moments, in μB, are 0.34 on B and 0.28 on B.", "energy_eV": {"HSE06": 564.323}, "of_which_Kumagai_Oba_correction_eV": 3.244}], "search": {"charges_tried": [-4, -3, -2, -1, 0, 1, 2, 3, 4], "r2SCAN_relaxations_in_the_small_cell": 482, "r2SCAN_relaxations_in_the_main_cell": 57, "HSE06_relaxations": 38}, "host_crystal": {"lattice": "measured (Wyckoff, Crystal Structures, volume 1, 1963), with the atoms relaxed in r²SCAN", "primitive_cell_Å": ["2.5040 0.0000 0.0000", "-1.2520 2.1685 0.0000", "0.0000 0.0000 6.6610"], "atoms_Å": ["B 0.0000 1.4457 1.6652", "B 1.2520 0.7228 4.9958", "N 0.0000 1.4457 4.9958", "N 1.2520 0.7228 1.6652"], "static_permittivity_in_r2SCAN_xx_yy_zz": [6.2, 6.2, 3.1], "supercells": {"small": {"atoms": 96, "nearest_image_Å": 10}, "main": {"atoms": 168, "nearest_image_Å": 12.8, "matrix": [[-2, 3, -1], [-2, 3, 1], [5, 3, -1]], "k_point": [0.23, 0.27, 0.25]}, "large": {"atoms": 344, "nearest_image_Å": 15.9}}}, "notes_on_the_results": {"notes_with_values_in_HSE06_unless_they_name_another_method": ["v_B–v_N(+2) has more of the host's atoms off their sites than at 0, so its further carriers may be held by the rearranged host as much as by the defect.", "v_B–v_N(+1) has more of the host's atoms off their sites than at 0, so its further carriers may be held by the rearranged host as much as by the defect.", "v_B–v_N(-2) has more of the host's atoms off their sites than at 0, so its further carriers may be held by the rearranged host as much as by the defect.", "v_B(-3) has a charge correction of 3.1 eV, so its energy is less sure.", "In r²SCAN, at some Fermi levels, the atoms of v_B are lower as another defect of charge +1, which isn't counted. There: One N lies 0.32 Å from a 3-fold site of B, with 2 N at 1.31 Å. A 3-fold site of N is empty, 1.64 Å from the N. Of the host's other atoms, these have drawn together: B–B from 2.50 to 2.00 Å."]}, "run_times": ["search of many r²SCAN relaxations, four at a time, in the small cell, 15 runs (94 to 95 atoms): 599 to 1,992 s each on 16 vCPUs (AMD EPYC).", "r²SCAN relaxation, in the main cell, 60 runs: 23 to 184 s each on 8 vCPUs (AMD EPYC, Intel Xeon).", "HSE06 band edges, in the primitive cell (4 atoms): 6 s on 32 vCPUs (AMD EPYC).", "r²SCAN band edges, in the primitive cell, 2 runs (4 atoms): 7 s each on 32 vCPUs (AMD EPYC).", "HSE06 relaxation, in the main cell, 39 runs: 5 to 20 s each on one H100.", "r²SCAN relaxation, in the large cell, 6 runs: 4 to 8 s each on one H100.", "PBE0 relaxation, in the main cell, 6 runs: 4 to 7 s each on one H100.", "PBE0 band edges, in the primitive cell (4 atoms): 7 s on 32 vCPUs (AMD EPYC)."]}